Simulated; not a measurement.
{"series": "Al in place of Si at the interfaces of NiSi (MnP type)", "what_changes": "the other material or the faces that meet", "about": "These values are gathered from the members' own records, and the series may have further members that aren't given here. A pair of members is compared in the methods that have both. The methods disagree on it if two put it in opposite orders, each by more than any stated margin, and it's otherwise too close to tell if one is within that margin. Signs are counted likewise. A percentage is null where the mean size is within the margin. Agreement between methods doesn't show that they're right.", "quantities": [{"quantity": "segregation energy, in eV: the guest's lowest form at the interface less its lowest in the bulk, so negative where it's bound", "methods_and_checks": [{"for": ["coincidence interface of Pnma NiSi(010) with two sheets of graphene"], "about": "r²SCAN+rVV10 relaxations, from a learned potential's search, with the other methods as single points on those structures, scaled to their own lattices. They're at 0 K, with one guest in a small periodic cell. A guest is kept to its named sort of site, in the bulk too, though it may prefer another. In our tests on 6 cases at interfaces, twice the area moved the lowest segregation energy by 0.04 eV on average (8% of the mean size, and at most 0.11 eV), and the change in the work of separation by 0.07 eV on average (8% of the mean size, and at most 0.18 eV). Harder searches on other potentials found a form over 0.05 eV lower, in the bulk or at the interface, in none of 20 random cases, and on the faces in 4 of 20. None of those tests had a compound wire or SiO2. Too few measurements could be compared to pass or fail our segregation energies at interfaces. Against the only one, a loosely measured enthalpy at Al's interface with Al₂O₃, r²SCAN bound the guest too weakly, by 57% of the measured size."}, {"for": ["coincidence interface of Pnma NiSi(010) with Ta-terminated WC-type TaN(0001)"], "about": "r²SCAN relaxations, from a learned potential's search, with the other methods as single points on those structures, scaled to their own lattices. They're at 0 K, with one guest in a small periodic cell. A guest is kept to its named sort of site, in the bulk too, though it may prefer another. In our tests on 6 cases at interfaces, twice the area moved the lowest segregation energy by 0.04 eV on average (8% of the mean size, and at most 0.11 eV), and the change in the work of separation by 0.07 eV on average (8% of the mean size, and at most 0.18 eV). Harder searches on other potentials found a form over 0.05 eV lower, in the bulk or at the interface, in none of 20 random cases, and on the faces in 4 of 20. None of those tests had a compound wire or SiO2. Too few measurements could be compared to pass or fail our segregation energies at interfaces. Against the only one, a loosely measured enthalpy at Al's interface with Al₂O₃, r²SCAN bound the guest too weakly, by 57% of the measured size."}], "members": [{"member": "coincidence interface of Pnma NiSi(010) with two sheets of graphene", "r²SCAN+rVV10": -0.36, "rev-vdW-DF2": -0.32, "RPBE+D4": -0.46}, {"member": "coincidence interface of Pnma NiSi(010) with Ta-terminated WC-type TaN(0001)", "note": "The clean interface already has Si near a site of the crystal's Ni (1.1 Å from the plane). Sites here are named by their atoms in the clean cell. So a guest or vacancy in such an atom's place is really on the other sublattice, and its binding includes that antisite's removal, while the other element in its place restores the crystal's order.", "r²SCAN": -0.2, "PBEsol": -0.12, "RPBE": -0.15}]}, {"quantity": "change in the ideal work of separation, in eV for each guest, when the interface is parted into two free faces, with the guest on the face of the wire", "methods_and_checks": [{"for": ["coincidence interface of Pnma NiSi(010) with two sheets of graphene"], "about": "r²SCAN+rVV10 relaxations, from a learned potential's search, with the other methods as single points on those structures, scaled to their own lattices. They're at 0 K, with one guest in a small periodic cell. A guest is kept to its named sort of site, in the bulk too, though it may prefer another. In our tests on 6 cases at interfaces, twice the area moved the lowest segregation energy by 0.04 eV on average (8% of the mean size, and at most 0.11 eV), and the change in the work of separation by 0.07 eV on average (8% of the mean size, and at most 0.18 eV). Harder searches on other potentials found a form over 0.05 eV lower, in the bulk or at the interface, in none of 20 random cases, and on the faces in 4 of 20. None of those tests had a compound wire or SiO2. This sort missed its lab check, of the sign of a guest's effect on adhesion. With the guest in the lowest form that counted on either face, r²SCAN (in some cases r²SCAN+rVV10) had the right sign in 12 of 13 cases where it lowers a measured adhesion, and in 6 of 11 where it raises one (3 of 11 before we found values on oxides' faces unsound, and stopped counting them). With the guest kept on the wire's face those were 9 of 13 and 9 of 11. Most of the measurements are loose, and a bare face can be far more reactive than a real one."}, {"for": ["coincidence interface of Pnma NiSi(010) with Ta-terminated WC-type TaN(0001)"], "about": "r²SCAN relaxations, from a learned potential's search, with the other methods as single points on those structures, scaled to their own lattices. They're at 0 K, with one guest in a small periodic cell. A guest is kept to its named sort of site, in the bulk too, though it may prefer another. In our tests on 6 cases at interfaces, twice the area moved the lowest segregation energy by 0.04 eV on average (8% of the mean size, and at most 0.11 eV), and the change in the work of separation by 0.07 eV on average (8% of the mean size, and at most 0.18 eV). Harder searches on other potentials found a form over 0.05 eV lower, in the bulk or at the interface, in none of 20 random cases, and on the faces in 4 of 20. None of those tests had a compound wire or SiO2. This sort missed its lab check, of the sign of a guest's effect on adhesion. With the guest in the lowest form that counted on either face, r²SCAN (in some cases r²SCAN+rVV10) had the right sign in 12 of 13 cases where it lowers a measured adhesion, and in 6 of 11 where it raises one (3 of 11 before we found values on oxides' faces unsound, and stopped counting them). With the guest kept on the wire's face those were 9 of 13 and 9 of 11. Most of the measurements are loose, and a bare face can be far more reactive than a real one."}], "members": [{"member": "coincidence interface of Pnma NiSi(010) with two sheets of graphene", "r²SCAN+rVV10": -0.03, "rev-vdW-DF2": -0.01, "RPBE+D4": -0.01}, {"member": "coincidence interface of Pnma NiSi(010) with Ta-terminated WC-type TaN(0001)", "note": "In r²SCAN, on the faces, the cell without the guest is magnetic, which may be an artefact. The clean NiSi parts more easily within itself, so this isn't where the joint would break, and its own atoms may also gain by staying on the other face. The clean interface already has Si near a site of the crystal's Ni (1.1 Å from the plane). Sites here are named by their atoms in the clean cell. So a guest or vacancy in such an atom's place is really on the other sublattice, and its binding includes that antisite's removal, while the other element in its place restores the crystal's order.", "r²SCAN": -0.4, "PBEsol": -0.43, "RPBE": -0.34}]}]}